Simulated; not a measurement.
{"formula": "Sc3Mo", "space_group": "Pnma", "property": "optical response and colour of a metal", "method": {"name": "r²SCAN", "program": "dft", "known_error": "In our tests on 21 metals, its reflectance near 633 nm missed the measured one by 4 percentage points in the median, but by 19 to 28 in copper, TiN and AuAl₂, and in an earlier test by 38 in VN."}, "notes": ["The spectrum is that of independent particles, without local fields or spin–orbit coupling. The free electrons' damping isn't calculated, but taken as 0.1 eV. The transitions between bands are smeared by 0.1 eV, and their lifetimes, which would smooth peaks and dips, are left out.", "A reflectance is a flat surface's at normal incidence, and the colour is that of its mirror reflection in daylight. They and ε are means over polarisations. The film is free-standing and has that mean ε, and the sunlight is AM1.5G. The sphere is far smaller than the wavelength, and a value for a range is a mean over photon energy.", "The lowest plasmon is taken as the first energy at which ε₁ rises through zero with an ε₂ under 2, or under 5 if that zero is sharp. The strongest peak of energy loss can lie far higher. Over 8 eV ε₁ often grazes zero, so the plasmon can be many eV wide, and another zero could have counted. Its energy hasn't been tested against measurement."], "structure": {"cell": {"a": 7.523, "b": 8.535, "c": 5.517}, "sites": [["Sc", "4c", 0.0326, 0.25, 0.1062], ["Sc", "8d", 0.1742, 0.066, 0.6125], ["Mo", "4c", 0.373, 0.25, 0.9313]], "relaxed_in": "r²SCAN", "starting_structure": "a calculated one from the Alexandria database"}, "values": {"unscreened_plasma_energy_of_free_electrons_eV": 1.87, "least_unscreened_plasma_energy_over_polarisations_eV": 1.65, "polarisation_of_plasmon_and_onset": "along b", "lowest_plasmon_eV": 10.1, "interband_onset_eV": null, "reflectance_percent": {"450 nm": 60, "550 nm": 62, "633 nm": 59, "650 nm": 59}, "permittivity_at_633_nm": {"ε1": -0.52, "ε2": 29}, "interband_ε2": {"0.5 eV": 54, "0.75 eV": 44, "1 eV": 43, "1.25 eV": 41, "1.5 eV": 38, "2 eV": 29, "3 eV": 15, "5 eV": 5.9}, "plasmonic_quality_−ε1/ε2_at_633_nm": 0.02, "colour_CIELAB": {"L*": 83, "a*": -2, "b*": 1, "C*": 2}, "sunlight_absorbed_by_an_opaque_piece_percent": 39, "daylight_through_a_10_nm_film_percent": 16, "width_of_hyperbolic_range_eV": 0.0, "absorption_of_a_small_sphere_in_water_um2_per_um3": {"400 to 700 nm": 13, "700 to 1350 nm": 3.6}, "mean_interband_ε2_from_800_to_2500_nm": 44}, "ground_state": {"method": "r²SCAN", "program": "dft", "energy_above_hull_meV_per_atom": 122, "magnetic_order": "none"}, "notes_on_the_results": {"notes": ["The free electrons' plasma energy is 1.87 eV (1.7 along a, 2.1 along b and 1.9 along c). The plasmon is given for light polarised along b, where the crystal conducts best. That polarisation's ε₁ first rises through zero at 0.34 eV, but with an ε₂ of 74 that is too damped to count as a plasmon. The lowest zero that is sharp, or has little loss, is the plasmon at 10.10 eV.", "For light polarised along b, the ε₂ of the transitions between bands is already over 1 at 0.3 eV, the lowest energy that is looked at, so no onset is given. A clear window, in which it stays under 1 just above the plasmon, is looked for only where the plasmon lies under 5 eV.", "At 633 nm, by axis, ε is −0.71 + 27i along a, −2.8 + 34i along b and 1.9 + 25i along c. Depending on the polarisation, it reflects 59% along a, 63% along b and 56% along c, a contrast of 7 points.", "The absorption of a small sphere of it in water has no strong, clear peak between 0.5 and 5 eV, but rises to 91 μm² per μm³ by 5 eV. The sphere's plasmon needs ε₁ near −3.5 and a small ε₂.", "From 1.76 eV to 2.09 eV, ε₁ is negative for one polarisation and positive for another, and that is the widest of several such stretches. But to count as hyperbolic it has to be larger in size than ε₂ in both, and no such range is 0.05 eV wide. Within that stretch it comes nearest at 1.96 eV, where ε is −0.70 + 27i along a, −2.8 + 34i along b and 1.9 + 25i along c."]}, "run_times": {"this_property": ["r²SCAN single point with independent-particle optics (16 atoms, 200 k-points, 100-point k-mesh for the optics, 275 bands, k·p interpolation between the k-points): 1.9 min on 16 vCPUs (Intel Xeon)."]}}